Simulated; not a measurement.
{"formula": "YPSe2S2", "space_group": "P-1", "property": "electric field gradients and quadrupole couplings", "method": {"name": "r²SCAN+rVV10", "program": "dft", "known_error": "In our tests on 74 crystals, 83 quadrupole couplings of various elements lay typically 10% from the measured ones, and within 25% four times in five, though small ones can be far off."}, "notes": ["The gradients are for atoms at rest. Vzz is the tensor's principal value of largest size. A coupling is the size of eQVzz/h, for the isotope's tabulated quadrupole moment Q (Stone, IAEA, INDC(NDS)-0833, 2021). A site's number counts its element's sites in the structure's order.", "The remaining notes are on the crystal's structure and ground state.", "The gap in r²SCAN+rVV10 is typically 20 to 30% too narrow, by our tests."], "caution": "The crystal's structure or ground state is in some doubt; see the notes after the results.", "values": {"sites": {"Y": {"Vzz_1e21_V_per_m2": -3.27, "asymmetry": 0.56}, "P": {"Vzz_1e21_V_per_m2": -1.88, "asymmetry": 0.4}, "Se1": {"Vzz_1e21_V_per_m2": 42.5, "asymmetry": 0.06}, "Se2": {"Vzz_1e21_V_per_m2": 45.6, "asymmetry": 0.1}, "S1": {"Vzz_1e21_V_per_m2": 17.0, "asymmetry": 0.11, "Vzz_axis": "towards a neighbouring P", "isotope": "33S", "quadrupole_coupling_size_MHz": 28.6, "highest_NQR_line_MHz": 14.3}, "S2": {"Vzz_1e21_V_per_m2": 17.2, "asymmetry": 0.06, "Vzz_axis": "towards a neighbouring P", "isotope": "33S", "quadrupole_coupling_size_MHz": 28.8, "highest_NQR_line_MHz": 14.4}}}, "structure": {"cell": {"a": 6.529, "b": 6.708, "c": 7.061, "alpha": 87.33, "beta": 88.65, "gamma": 82.36}, "sites": [["Y", "2i", 0.2104, 0.2001, 0.0619], ["P", "2i", 0.3, 0.7634, 0.7973], ["Se", "2i", 0.1113, 0.5172, 0.7576], ["Se", "2i", 0.4324, 0.26, 0.3892], ["S", "2i", 0.0848, 0.0139, 0.7453], ["S", "2i", 0.3862, 0.7753, 0.0767]], "relaxed_in": "r²SCAN+rVV10", "starting_structure": "a calculated one from the Open Quantum Materials Database"}, "ground_state": {"method": "r²SCAN+rVV10", "program": "dft", "energy_above_hull_meV_per_atom": 12, "magnetic_order": "none"}, "notes_on_the_results": {"notes": ["By Löwdin's projections, S1's p orbital along the axis of Vzz holds 1.20 electrons, and the two across it 1.69 each on average; S2's p orbital along the axis of Vzz holds 1.20 electrons, and the two across it 1.69 each on average. These counts move charge from anions to cations, so they compare only between sites with like neighbours, and to about 0.03 electron. In our tests such counts followed large changes of a gradient, but not always those of about 10%.", "The remaining notes are on the crystal's structure and ground state.", "Another structure of this formula, one from OQMD in space group P-1 too but with its atoms arranged differently, lies 8 meV per atom below the crystal."]}, "run_times": {"this_property": ["r²SCAN+rVV10 single point with electric field gradients (12 atoms, 144 k-points): 16 s on 16 vCPUs (AMD EPYC).", "r²SCAN+rVV10 single point (12 atoms, 144 k-points): 19 s on 16 vCPUs (AMD EPYC).", "Together these used 9.3 vCPU-minutes."]}}